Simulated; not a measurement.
{"formula": "AlGeTe", "space_group": "R-3m", "property": "Seebeck coefficient against doping and temperature", "of": {"carriers": "holes"}, "method": {"name": "Boltzmann equation at a constant relaxation time, on r²SCAN's bands with spin–orbit coupling and without rVV10", "program": "The DFT code and BoltzTraP2 26.3.1", "known_error": "In our tests on 18 doped crystals with gaps under 1 eV in r²SCAN, it missed 76 measured coefficients by 24 μV/K in the median, and nine in ten by under 100. Our checks add no k-points between the lines that a note describes, so a value can occasionally be off by several times what they show, above all where many bands cross near an edge, as in a supercell."}, "notes": ["Each mass is that of one parabolic band with as many holes and the same conductivity or Seebeck coefficient. Those are of the holes alone, and count the undoped crystal's own among them.", "The values without an axis are for grains of all orientations side by side.", "While one sign of carrier conducts, the coefficient depends on how the relaxation time changes with energy, and not on its length. The second set of values has scattering in proportion to the density of states, which in doped crystals missed measurements by more, nearly always falling short, and sometimes had the wrong sign.", "The highest power factor is sought among the dopings of 10¹⁷ to 10²¹ per cm³ that give the coefficient the carriers' own sign, and leave the Fermi level within 0.5 eV of the gap.", "Doping only moves the Fermi level in the static crystal's bands, which is crude at 10²¹ per cm³. Phonon drag and polarons are left out, and whether the crystal can be so doped or so heated isn't calculated.", "The remaining notes are on the crystal's structure and ground state.", "Without spin–orbit coupling, a narrow gap in r²SCAN+rVV10 of a compound of Sb, Te, Hg or Tl can be too wide as well as too narrow."], "caution": "Some of these results are doubtful; see the notes after them.", "values": {"net_doping_per_cm3": [1e+18, 1e+19, 1e+20, 1e+21], "seebeck_coefficient_microvolt_per_K": {"300 K": [385, 198, 66, null], "600 K": [483, 289, 121, null], "900 K": [493, 345, 165, null]}, "seebeck_coefficient_with_scattering_by_density_of_states_microvolt_per_K": {"300 K": [326, 145, 34, null], "600 K": [421, 229, 72, null], "900 K": [364, 280, 106, null]}, "seebeck_coefficient_by_axis_microvolt_per_K": {"a": {"300 K": [388, 203, 73, null], "600 K": [495, 301, 136, null], "900 K": [429, 366, 191, null]}, "c": {"300 K": [384, 197, 63, null], "600 K": [479, 284, 115, null], "900 K": [523, 336, 154, null]}}, "conductivity_over_relaxation_time_1e18_per_ohm_m_s": {"300 K": [0.086, 0.83, 6.9, null], "600 K": [0.075, 0.74, 6.5, null], "900 K": [0.07, 0.66, 6.0, null]}, "conductivity_over_relaxation_time_by_axis_1e18_per_ohm_m_s": {"a": {"300 K": [0.033, 0.32, 3.0, null], "600 K": [0.031, 0.31, 2.9, null], "900 K": [0.033, 0.3, 2.9, null]}, "c": {"300 K": [0.19, 1.8, 15, null], "600 K": [0.16, 1.6, 14, null], "900 K": [0.14, 1.4, 12, null]}}, "undoped_seebeck_coefficient_microvolt_per_K": {"600 K": -400, "900 K": -238}, "undoped_seebeck_coefficient_with_scattering_by_density_of_states_microvolt_per_K": {"600 K": -651, "900 K": -380}, "undoped_seebeck_coefficient_by_axis_microvolt_per_K": {"a": {"600 K": -716, "900 K": -499}, "c": {"600 K": 576, "900 K": 341}}, "undoped_conductivity_over_relaxation_time_1e18_per_ohm_m_s": {"600 K": 0.00088, "900 K": 0.026}, "undoped_conductivity_over_relaxation_time_by_axis_1e18_per_ohm_m_s": {"a": {"600 K": 0.001, "900 K": 0.027}, "c": {"600 K": 0.00064, "900 K": 0.025}}, "undoped_carriers_of_each_sign_per_cm3": {"600 K": 3200000000000000.0, "900 K": 1.3e+17}, "fermi_level_below_the_valence_band_top_eV": {"300 K": [-0.05, 0.02, 0.16, null], "600 K": [-0.16, -0.03, 0.14, null], "900 K": [-0.29, -0.11, 0.11, null]}, "conductivity_mass_in_electron_masses": {"300 K": [0.33, 0.34, 0.41, null], "600 K": [0.38, 0.38, 0.43, null], "900 K": [0.42, 0.43, 0.47, null]}, "seebeck_mass_in_electron_masses": {"300 K": [0.43, 0.44, 0.48, null], "600 K": [0.46, 0.47, 0.49, null], "900 K": [0.48, 0.49, 0.51, null]}, "highest_power_factor_over_relaxation_time_1e10_W_per_m_K2_s": {"300 K": 3.6, "600 K": 9.7, "900 K": 17}, "doping_at_that_power_factor_per_cm3": {"300 K": 3e+19, "600 K": 7e+19, "900 K": 1e+20}, "seebeck_coefficient_at_that_power_factor_microvolt_per_K": {"300 K": 130, "600 K": 140, "900 K": 145}, "gap_of_these_bands_eV": 0.85}, "structure": {"cell": {"a": 4.055, "c": 35.526}, "sites": [["Al", "6c", 0, 0, 0.2472], ["Ge", "6c", 0, 0, 0.1782], ["Te", "6c", 0, 0, 0.3839]], "relaxed_in": "r²SCAN+rVV10", "starting_structure": "a calculated one, made by putting other elements into a structure from the Materials Project or the Crystallography Open Database and relaxing it with the learned potential PET-OMat"}, "ground_state": {"method": "r²SCAN+rVV10", "program": "dft", "energy_above_hull_meV_per_atom": 0, "magnetic_order": "none"}, "notes_on_the_results": {"notes": ["The undoped crystal's own electrons and holes change the coefficient by 10 μV/K or more up to 10¹⁸ per cm³ at 900 K, and the second set's often at heavier doping and lower temperature too. Those values hang on the gap, and on giving electrons and holes the same relaxation time. r²SCAN usually makes a gap too narrow. HSE06 gives these bands a gap of 1.19 eV.", "The bands have a gap of 0.85 eV, against a gap of 0.90 eV without spin–orbit coupling.", "Within 0.3 eV of their top, the valence bands have maxima at the zone-boundary point k = (0, 0, 1.5) (one valley). Here k is in the reciprocal axes of the conventional cell. Valleys with a barrier of under 15 meV between them count as one. Where two bands cross, the interpolation can make the crossing look like a valley.", "The sums count the calculated bands' states within 1.2 eV of the band edges, with BoltzTraP2's limit on the Fermi function's argument (fd._FD_XMAX) set to 60. For the second set, our script finds the mean squared velocity at each energy in bins of 0.005 meV, on up to eight randomly shifted k-meshes.", "BoltzTraP2 interpolated the bands from 635 k-points that symmetry leaves distinct, and misses further points near the edges by about 1 meV. The crystal's lattice planes lie up to 11.8 Å apart, so each k-point near a band edge was put on a line of 16 across the zone, at right angles to those planes. As a check, the sums were repeated with lines of half as many, and with a Fourier series that is smoother from one line to the next, each time with other random shifts. That changes the given tables of Seebeck coefficients and conductivities by 2% or less, with a coefficient's size taken as at least 86 μV/K and at most 500.", "The undoped values hang on the gap, and the coefficient above all on the assumption that electrons and holes have the same relaxation time. At 600 K they hold only for a perfect crystal, since a real one's defects can outnumber so few carriers. At 300 K so few carriers cross the gap that they aren't given.", "A null Seebeck coefficient at one doping is where the Fermi level would lie over 0.5 eV beyond the gap, which wasn't calculated."]}, "run_times": {"this_property": ["r²SCAN single point, 2 runs (6 atoms): 5 s (64 k-points) and 9 s (338 k-points) on 4 vCPUs.", "r²SCAN single point with band energies, 2 runs (6 atoms, 128 k-points): 6 s (bands at 3 k-points) and 12 s (bands at 88 k-points) on 4 vCPUs (AMD EPYC).", "r²SCAN+SOC single point with band energies, 3 runs (6 atoms, 98 k-points): from 6 s (bands at 42 k-points) to 10 s (bands at 76 k-points) on 16 vCPUs (AMD EPYC), summing to 23 s.", "r²SCAN+SOC single point with band energies (6 atoms, 98 k-points, bands at 16 k-points): 14 s on 4 vCPUs (AMD EPYC).", "r²SCAN+SOC single point with band energies, 2 runs (6 atoms, 98 k-points, bands at 249 k-points): 1.8 to 3.5 min each on 4 vCPUs (Intel Xeon).", "BoltzTraP2, band interpolation and Boltzmann transport, 3 runs (6 atoms, 7 bands): from 36 s to 66 s (both of those: 635 irreducible k-points) on 4 vCPUs (Intel Xeon), summing to 2.6 min.", "BoltzTraP2, band interpolation and search for valleys (6 atoms, 7 bands, 143 irreducible k-points): 11 s on 4 vCPUs (AMD EPYC).", "Together these used 41 vCPU-minutes."]}}